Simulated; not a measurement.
{"formula": "NaBiPaS4", "space_group": "Imma", "property": "relaxed structure and formation energy", "method": {"name": "r²SCAN+rVV10", "program": "dft", "known_error": "On compounds of Pa to Cm in our tests, with or without rVV10, it missed over 50 measured formation enthalpies by 0.07 to 0.08 eV per atom and 147 volumes by 2.2% on average. Its competing phases and elements may have used any of our builds. Put on one zero, their energies agreed within 0.13 meV per atom in nine of ten, but about one magnetic run in fifty ended in another state."}, "notes": ["A learned potential took the relaxation's first steps, and DFT finished it. No distortion of lower symmetry was looked for, except any that an order of spins or orbitals brings, so the crystal may be unstable against one.", "The values with spin–orbit coupling rest on a further run, with no atom moved and the spins started along c. All the others leave it out. With Pa to Cm we haven't tested the coupling's effect on the formation energy against measurement, and it can differ much between functionals and between programs.", "The hull is built from a list of measured and predicted phases of these elements, in the same method. Most of those were relaxed by a learned potential and then loosely by DFT, which in a few left the potential's cell as it was.", "In our tests the cohesive energies of Th to Cm missed by up to 1 eV per atom.", "Without spin–orbit coupling, which lowers free atoms of Tl, Pb, Bi and Po, the cohesive energy is too high.", "A label such as S1 counts that element's sites, in the structure's order.", "Our list of phases has no other structure of this formula, so none was compared.", "Few compounds of Pa have been made, so a missing competing phase is likelier than usual.", "A partly filled 5f shell has several states in r²SCAN, and a calculation can end in one that is up to 0.1 eV per atom above the lowest, with another gap and another ranking of the magnetic orders.", "The moments on protactinium are the spins alone, without the orbital moment, which opposes the spin and is usually as large or larger. The real moments on protactinium, and their order, may be quite different, or they may vanish.", "Protactinium has no stable isotope, so this crystal is radioactive.", "Its gap is called direct or indirect in the zone of the magnetic cell, which is twice as large as the crystal's primitive cell and folds its bands. r²SCAN puts the filled 5f levels of protactinium too high and the empty ones too low, so the real gap may be much wider than r²SCAN's.", "Its two gaps alone don't show whether spin–orbit coupling has inverted the bands.", "With spin–orbit coupling a gap in r²SCAN+rVV10 is usually too narrow, unless the bands are inverted, so it needn't be nearer the real one than the gap without.", "r²SCAN+rVV10 can choose the wrong magnetic order, or give one to a crystal that really has none."], "caution": "Some of these results are doubtful; see the notes after them.", "values": {"formation_energy_eV_per_atom": -1.278, "energy_above_hull_meV_per_atom": 80, "cohesive_energy_eV_per_atom": 4.54, "band_gap_eV": 0.79, "gap_is_direct": true, "least_direct_gap_eV": 0.79, "density_g_per_cm3": 5.01, "volume_Å3_per_atom": 28.01, "magnetic_order": "antiferromagnetic", "kind_of_order_is_decided_in_this_method": false, "net_moment_μB_per_formula_unit": 0.0, "formation_energy_with_spin_orbit_eV_per_atom": -1.224, "band_gap_with_spin_orbit_eV": 0.23, "dimensions_of_bonding": 3, "is_polar": false, "nearest_neighbours_Å": {"Pa–S": 2.72, "Na–S": 2.73, "Bi–S": 2.82}, "neighbours": {"Na": "4 S (2 at 2.73 and 2 at 2.74 Å) [NaS₄ tetrahedron]", "Bi": "6 S at 2.82 Å [BiS₆ octahedron, angles 83 to 97°]", "Pa": "6 S (2 at 2.72 and 4 at 2.76 Å) [PaS₆ octahedron, angles 82 to 98°]", "S1": "1 Na at 2.74 Å, 2 Pa at 2.76 Å and 1 Bi at 2.82 Å", "S2": "1 Pa at 2.72 Å, 1 Na at 2.73 Å and 2 Bi at 2.82 Å"}, "lowest_mixture_of_other_formulas": [{"formula": "NaPa2S5", "space_group": "P2_1/c", "share_of_atoms": 0.571, "formation_energy_eV_per_atom": -1.836, "structure_is_by_analogy": true}, {"formula": "NaBiS2", "space_group": "R-3m", "share_of_atoms": 0.286, "formation_energy_eV_per_atom": -0.894, "structure_is_from": "the Materials Project"}, {"formula": "Bi2S3", "space_group": "Pnma", "share_of_atoms": 0.119, "formation_energy_eV_per_atom": -0.454, "structure_is_from": "the Materials Project"}, {"formula": "Bi", "share_of_atoms": 0.024}], "energy_above_that_mixture_meV_per_atom": 80}, "structure": {"cell": {"a": 8.31, "b": 8.141, "c": 11.593}, "sites": [["Na", "4e", 0, 0.25, 0.622], ["Bi", "4a", 0, 0, 0], ["Pa", "4c", 0.25, 0.25, 0.25], ["S", "8h", 0, 0.0267, 0.2427], ["S", "8i", 0.2331, 0.25, 0.0154]], "relaxed_in": "r²SCAN+rVV10", "before_relaxation": {"source": "a calculated one from the Alexandria database", "space_group": "Imma", "cell": {"a": 8.279, "b": 8.345, "c": 11.617}, "sites": [["Na", "4e", 0, 0.25, 0.6262], ["Bi", "4a", 0, 0, 0], ["Pa", "4c", 0.25, 0.25, 0.25], ["S", "8h", 0, 0.0324, 0.2439], ["S", "8i", 0.2323, 0.25, 0.0166]]}}, "notes_on_the_results": {"notes": ["The lowest orders that were compared lie within 1 meV per magnetic atom of each other, so in this method the crystal would order only below about 10 K, if at all, unless other pairs of spins couple more strongly.", "Through its 4 S, Na shares corners with 6 Bi and 6 Pa. Through its 6 S, Bi shares edges with 2 Bi and 4 Pa, and corners with 6 Na. Through its 6 S, Pa shares edges with 4 Bi and 2 Pa, and corners with 6 Na.", "The formation energy is relative to bcc Na, rhombohedral Bi, tetragonal Pa and orthorhombic S₈.", "The magnetic order is undecided, since the lowest states are too close to rank with confidence.", "The gap depends on the order: in r²SCAN+rVV10 and on the same k-points, another state, with a net moment of 1.0 μB per formula unit, has a gap that is 0.22 eV narrower."]}, "run_times": {"relaxation_and_ground_state": ["The learned potential PET-MAD, first guess at the structure, which DFT may not use (14 atoms): 13 s on 4 vCPUs (AMD EPYC).", "r²SCAN+rVV10 single point, 5 runs (14 atoms): from 4 s (3×3×3 k-mesh, light settings) to 11 s (48 k-points, spin-polarised, light settings) on 4 vCPUs (AMD EPYC), summing to 43 s.", "r²SCAN+rVV10 single point, 9 runs (spin-polarised): from 11 s (28 atoms, 24 k-points, light settings) to 28 s (28 atoms, 64 k-points) on 16 vCPUs (Intel Xeon), summing to 2.7 min.", "r²SCAN+rVV10 relaxation (14 atoms, 48 k-points, spin-polarised, 6 steps): 23 s on 16 vCPUs (Intel Xeon).", "r²SCAN+rVV10 single point with band energies, 3 runs (28 atoms, spin-polarised): from 41 s (3×3×3 k-mesh, bands at 14 k-points) to 2.0 min (64 k-points, bands at 67 k-points) on 16 vCPUs (Intel Xeon), summing to 4.6 min.", "r²SCAN+rVV10+SOC single point with band energies, 2 runs (28 atoms, 3×3×3 k-mesh): 1.7 min (with a search for the band edges over many further k-points) and 2.0 min (bands at 14 k-points) on 16 vCPUs (Intel Xeon).", "Together these used 3.1 vCPU-hours."]}}